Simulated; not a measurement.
{"series": "F, at the vacancy that O214 leaves in a stack of amorphous Al₂O₃ on amorphous InGa₃Zn₂O₈, and in stacks made from the same glass, by the channel's share of In among In and Ga", "what_changes": "the channel's share of In among In and Ga, and with it the glass's own bonds and built-in field, as it rearranged when its cations were replaced. So a change between members is partly an accident of this small cell, and needn't have the sign of the mean over a film", "about": "These values are gathered from the members' own records, and the series may have further members that aren't given here. A pair of members is compared in the methods that have both. The methods disagree on it if two put it in opposite orders, each by more than any stated margin, and it's otherwise too close to tell if one is within that margin. Signs are counted likewise. A percentage is null where the mean size is within the margin. Agreement between methods doesn't show that they're right.", "quantities": [{"quantity": "the binding energy against the free atoms or radicals, in eV, with the Fermi level at mid-gap in the material that each member names", "methods_and_checks": [{"for": ["50%: a vacancy of O, with amorphous InGaZnO₄"], "about": "Plane-wave PAW DFT, with waves that fade out about a cutoff of 510 eV and end at 561, the one k-point (¼, ¼, ¼) and 0.01 eV of Gaussian smearing. The meta-GGA r²SCAN and the screened hybrid HSE06 each relaxed all the atoms, at a fixed lattice. The learned potential PET-MAD proposed the forms. Each defect is in its lowest held charge, and a group such as OH is whole unless a note says otherwise. A layer's band edges are calculated apart, in the same functional on a k-mesh, and lined up by the potential at its inner atoms. They are the bulk material's, and lack a thin layer's confinement, though a monolayer's are those of the lone sheet. A crystal's have r²SCAN's shift from spin–orbit coupling, which nothing else has, and a glass's lie in the tails of its bands. Against 10 measured activation energies of H₂'s reaction with dangling bonds and of the H's loss, with zero-point terms, HSE06 was 0.35 eV off on average (16% of their size). That missed our marks, but beat predicting no change between like cases. The others' mean misses were: HISS 0.36 eV (17%), r²SCAN 0.39 eV (18%). At the Si and Ge of a channel, its barriers counted from H₂ in the gas were on average 0.33 eV too low (21%), and its energies to free an H atom 0.48 eV too high (18%). Some of the measured barriers count from H₂ dissolved in the oxide, which could move that first error by 0.1 eV (6%) either way. Those are all in Si, SiGe, SiC or SiO₂, and no other material's, passivant's or step's energy was checked. r²SCAN's anharmonic X–H stretches were on average 2.6% from 12 measured ones, some of them on free surfaces. That failed our check, as it did no better between like cases than predicting no change. Against 10 measured levels of dangling bonds at Si and SiC under SiO₂, HSE06 was 0.58 eV off on average (28% of the gap). That failed our check, as it did no better between like cases than predicting no change. On Si its +1/0 levels were on average 0.31 eV too low (28%), and its 0/−1 levels 0.13 eV too high (12%). On SiC those of a C adatom over a second-layer C, which may not be the measured centre, were 2.01 eV too high (62%). Against 46 measured levels of main-group defects in bulk crystals, placed in the middle of such stacks' channels, HSE06 gave a value for 43, and was 0.13 eV off on average (7% of the gap). That missed our marks, but beat predicting no change between like cases. Against 24 measured levels of transition metals placed likewise, HSE06 was 0.18 eV off on average (13% of the gap). That passed our check. Against 9 measured levels in insulators, which are less surely assigned, HSE06 gave a value for 7, and was 0.54 eV off on average (8% of the insulator's calculated gap), mostly too low. That missed our marks, but beat predicting no change between like cases. Against 36 measured valence offsets at insulators, HSE06 was 0.73 eV off on average (36% of their size), mostly too low. That missed our marks, but beat predicting no change between like cases. HSE06's isotropic hyperfine couplings were a median of 22% from 9 measured ones. That missed our marks, but beat predicting no change between like cases. For amorphous Al₂O₃ on amorphous InGaZnO₄, the HSE06 barrier for holes from amorphous InGaZnO₄ into amorphous Al₂O₃, as a mean over its interfaces, is 1.21 eV (127%) under one laboratory's measurement, and has the opposite sign, so which side's band edge is the higher is probably wrong here."}, {"for": ["75%: a vacancy of O, with amorphous In₃GaZn₂O₈"], "about": "Plane-wave PAW DFT, with waves that fade out about a cutoff of 510 eV and end at 561, the one k-point (¼, ¼, ¼) and 0.01 eV of Gaussian smearing. The meta-GGA r²SCAN and the screened hybrid HSE06 each relaxed all the atoms, at a fixed lattice. The learned potential PET-MAD proposed the forms. Each defect is in its lowest held charge, and a group such as OH is whole unless a note says otherwise. A layer's band edges are calculated apart, in the same functional on a k-mesh, and lined up by the potential at its inner atoms. They are the bulk material's, and lack a thin layer's confinement, though a monolayer's are those of the lone sheet. A crystal's have r²SCAN's shift from spin–orbit coupling, which nothing else has, and a glass's lie in the tails of its bands. Against 10 measured activation energies of H₂'s reaction with dangling bonds and of the H's loss, with zero-point terms, HSE06 was 0.35 eV off on average (16% of their size). That missed our marks, but beat predicting no change between like cases. The others' mean misses were: HISS 0.36 eV (17%), r²SCAN 0.39 eV (18%). At the Si and Ge of a channel, its barriers counted from H₂ in the gas were on average 0.33 eV too low (21%), and its energies to free an H atom 0.48 eV too high (18%). Some of the measured barriers count from H₂ dissolved in the oxide, which could move that first error by 0.1 eV (6%) either way. Those are all in Si, SiGe, SiC or SiO₂, and no other material's, passivant's or step's energy was checked. r²SCAN's anharmonic X–H stretches were on average 2.6% from 12 measured ones, some of them on free surfaces. That failed our check, as it did no better between like cases than predicting no change. Against 10 measured levels of dangling bonds at Si and SiC under SiO₂, HSE06 was 0.58 eV off on average (28% of the gap). That failed our check, as it did no better between like cases than predicting no change. On Si its +1/0 levels were on average 0.31 eV too low (28%), and its 0/−1 levels 0.13 eV too high (12%). On SiC those of a C adatom over a second-layer C, which may not be the measured centre, were 2.01 eV too high (62%). Against 46 measured levels of main-group defects in bulk crystals, placed in the middle of such stacks' channels, HSE06 gave a value for 43, and was 0.13 eV off on average (7% of the gap). That missed our marks, but beat predicting no change between like cases. Against 24 measured levels of transition metals placed likewise, HSE06 was 0.18 eV off on average (13% of the gap). That passed our check. Against 9 measured levels in insulators, which are less surely assigned, HSE06 gave a value for 7, and was 0.54 eV off on average (8% of the insulator's calculated gap), mostly too low. That missed our marks, but beat predicting no change between like cases. Against 36 measured valence offsets at insulators, HSE06 was 0.73 eV off on average (36% of their size), mostly too low. That missed our marks, but beat predicting no change between like cases. HSE06's isotropic hyperfine couplings were a median of 22% from 9 measured ones. That missed our marks, but beat predicting no change between like cases."}], "members": [{"member": "50%: a vacancy of O, with amorphous InGaZnO₄", "note": "At mid-gap HSE06 has the charge +2 when bare, and +1 with the passivant. Bare: In HSE06's charge +2 the atoms that have moved or rebonded reach nearly or right across the cell, so that form may need its own periodic images. Bare: In HSE06 these atoms have left their sites in the clean stack, by up to 1.7 Å: in charge +2, Zn46, Zn49, Al148 and Al177. The energies and levels of such a charge include that rearrangement. ", "HISS": 4.0, "r²SCAN": 4.71}, {"member": "75%: a vacancy of O, with amorphous In₃GaZn₂O₈", "note": "At mid-gap HSE06 has the charge +2 when bare, and +1 with the passivant. Bare: In r²SCAN charge +2 lies 0.45 eV lower, by its relaxation alone, once the defect has moved to a site nearby, which isn't counted here. Bare: In HSE06 these atoms have left their sites in the clean stack, by up to 1.5 Å: in charge +2, +1 and 0, Al148. The energies and levels of such a charge include that rearrangement. Bare: In HSE06's charge +2 the stack has rebonded well beyond the defect, and an atom over 5 Å away has moved by over 1 Å. Its energy and levels include that rearrangement. With the passivant: In HSE06 these atoms have left their sites in the clean stack, by up to 1.6 Å: in charge +1, Al148. The energies and levels of such a charge include that rearrangement."}]}, {"quantity": "the energy that passivation takes up, in eV, with atoms exchanged with their elements and the Fermi level at mid-gap in the material that each member names", "methods_and_checks": [{"for": ["50%: a vacancy of O, with amorphous InGaZnO₄"], "about": "Plane-wave PAW DFT, with waves that fade out about a cutoff of 510 eV and end at 561, the one k-point (¼, ¼, ¼) and 0.01 eV of Gaussian smearing. The meta-GGA r²SCAN and the screened hybrid HSE06 each relaxed all the atoms, at a fixed lattice. The learned potential PET-MAD proposed the forms. Each defect is in its lowest held charge, and a group such as OH is whole unless a note says otherwise. A layer's band edges are calculated apart, in the same functional on a k-mesh, and lined up by the potential at its inner atoms. They are the bulk material's, and lack a thin layer's confinement, though a monolayer's are those of the lone sheet. A crystal's have r²SCAN's shift from spin–orbit coupling, which nothing else has, and a glass's lie in the tails of its bands. Against 10 measured activation energies of H₂'s reaction with dangling bonds and of the H's loss, with zero-point terms, HSE06 was 0.35 eV off on average (16% of their size). That missed our marks, but beat predicting no change between like cases. The others' mean misses were: HISS 0.36 eV (17%), r²SCAN 0.39 eV (18%). At the Si and Ge of a channel, its barriers counted from H₂ in the gas were on average 0.33 eV too low (21%), and its energies to free an H atom 0.48 eV too high (18%). Some of the measured barriers count from H₂ dissolved in the oxide, which could move that first error by 0.1 eV (6%) either way. Those are all in Si, SiGe, SiC or SiO₂, and no other material's, passivant's or step's energy was checked. r²SCAN's anharmonic X–H stretches were on average 2.6% from 12 measured ones, some of them on free surfaces. That failed our check, as it did no better between like cases than predicting no change. Against 10 measured levels of dangling bonds at Si and SiC under SiO₂, HSE06 was 0.58 eV off on average (28% of the gap). That failed our check, as it did no better between like cases than predicting no change. On Si its +1/0 levels were on average 0.31 eV too low (28%), and its 0/−1 levels 0.13 eV too high (12%). On SiC those of a C adatom over a second-layer C, which may not be the measured centre, were 2.01 eV too high (62%). Against 46 measured levels of main-group defects in bulk crystals, placed in the middle of such stacks' channels, HSE06 gave a value for 43, and was 0.13 eV off on average (7% of the gap). That missed our marks, but beat predicting no change between like cases. Against 24 measured levels of transition metals placed likewise, HSE06 was 0.18 eV off on average (13% of the gap). That passed our check. Against 9 measured levels in insulators, which are less surely assigned, HSE06 gave a value for 7, and was 0.54 eV off on average (8% of the insulator's calculated gap), mostly too low. That missed our marks, but beat predicting no change between like cases. Against 36 measured valence offsets at insulators, HSE06 was 0.73 eV off on average (36% of their size), mostly too low. That missed our marks, but beat predicting no change between like cases. HSE06's isotropic hyperfine couplings were a median of 22% from 9 measured ones. That missed our marks, but beat predicting no change between like cases. For amorphous Al₂O₃ on amorphous InGaZnO₄, the HSE06 barrier for holes from amorphous InGaZnO₄ into amorphous Al₂O₃, as a mean over its interfaces, is 1.21 eV (127%) under one laboratory's measurement, and has the opposite sign, so which side's band edge is the higher is probably wrong here."}, {"for": ["75%: a vacancy of O, with amorphous In₃GaZn₂O₈"], "about": "Plane-wave PAW DFT, with waves that fade out about a cutoff of 510 eV and end at 561, the one k-point (¼, ¼, ¼) and 0.01 eV of Gaussian smearing. The meta-GGA r²SCAN and the screened hybrid HSE06 each relaxed all the atoms, at a fixed lattice. The learned potential PET-MAD proposed the forms. Each defect is in its lowest held charge, and a group such as OH is whole unless a note says otherwise. A layer's band edges are calculated apart, in the same functional on a k-mesh, and lined up by the potential at its inner atoms. They are the bulk material's, and lack a thin layer's confinement, though a monolayer's are those of the lone sheet. A crystal's have r²SCAN's shift from spin–orbit coupling, which nothing else has, and a glass's lie in the tails of its bands. Against 10 measured activation energies of H₂'s reaction with dangling bonds and of the H's loss, with zero-point terms, HSE06 was 0.35 eV off on average (16% of their size). That missed our marks, but beat predicting no change between like cases. The others' mean misses were: HISS 0.36 eV (17%), r²SCAN 0.39 eV (18%). At the Si and Ge of a channel, its barriers counted from H₂ in the gas were on average 0.33 eV too low (21%), and its energies to free an H atom 0.48 eV too high (18%). Some of the measured barriers count from H₂ dissolved in the oxide, which could move that first error by 0.1 eV (6%) either way. Those are all in Si, SiGe, SiC or SiO₂, and no other material's, passivant's or step's energy was checked. r²SCAN's anharmonic X–H stretches were on average 2.6% from 12 measured ones, some of them on free surfaces. That failed our check, as it did no better between like cases than predicting no change. Against 10 measured levels of dangling bonds at Si and SiC under SiO₂, HSE06 was 0.58 eV off on average (28% of the gap). That failed our check, as it did no better between like cases than predicting no change. On Si its +1/0 levels were on average 0.31 eV too low (28%), and its 0/−1 levels 0.13 eV too high (12%). On SiC those of a C adatom over a second-layer C, which may not be the measured centre, were 2.01 eV too high (62%). Against 46 measured levels of main-group defects in bulk crystals, placed in the middle of such stacks' channels, HSE06 gave a value for 43, and was 0.13 eV off on average (7% of the gap). That missed our marks, but beat predicting no change between like cases. Against 24 measured levels of transition metals placed likewise, HSE06 was 0.18 eV off on average (13% of the gap). That passed our check. Against 9 measured levels in insulators, which are less surely assigned, HSE06 gave a value for 7, and was 0.54 eV off on average (8% of the insulator's calculated gap), mostly too low. That missed our marks, but beat predicting no change between like cases. Against 36 measured valence offsets at insulators, HSE06 was 0.73 eV off on average (36% of their size), mostly too low. That missed our marks, but beat predicting no change between like cases. HSE06's isotropic hyperfine couplings were a median of 22% from 9 measured ones. That missed our marks, but beat predicting no change between like cases."}], "members": [{"member": "50%: a vacancy of O, with amorphous InGaZnO₄", "note": "At mid-gap HSE06 has the charge +2 when bare, and +1 with the passivant. Bare: In HSE06's charge +2 the atoms that have moved or rebonded reach nearly or right across the cell, so that form may need its own periodic images. Bare: In HSE06 these atoms have left their sites in the clean stack, by up to 1.7 Å: in charge +2, Zn46, Zn49, Al148 and Al177. The energies and levels of such a charge include that rearrangement. "}, {"member": "75%: a vacancy of O, with amorphous In₃GaZn₂O₈", "note": "At mid-gap HSE06 has the charge +2 when bare, and +1 with the passivant. Bare: In r²SCAN charge +2 lies 0.45 eV lower, by its relaxation alone, once the defect has moved to a site nearby, which isn't counted here. Bare: In HSE06 these atoms have left their sites in the clean stack, by up to 1.5 Å: in charge +2, +1 and 0, Al148. The energies and levels of such a charge include that rearrangement. Bare: In HSE06's charge +2 the stack has rebonded well beyond the defect, and an atom over 5 Å away has moved by over 1 Å. Its energy and levels include that rearrangement. With the passivant: In HSE06 these atoms have left their sites in the clean stack, by up to 1.6 Å: in charge +1, Al148. The energies and levels of such a charge include that rearrangement."}]}]}